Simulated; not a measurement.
{"formula": "Sc4BBr6", "space_group": "Pbam", "property": "relaxed structure and formation energy", "method": {"name": "r²SCAN+rVV10", "program": "dft"}, "notes": ["A learned potential took the relaxation's first steps, and DFT finished it. No distortion of lower symmetry was looked for, except any that an order of spins or orbitals brings, so the crystal may be unstable against one.", "The hull is built from a list of measured and predicted phases of these elements, in the same method. Most of those were relaxed by a learned potential and then loosely by DFT, which in a few left the potential's cell as it was.", "In our tests the cohesive energies of 22 transition metals missed by 0.4 eV per atom on average, and a compound carries its elements' errors in proportion.", "The states at the Fermi level are averaged over about 0.1 eV.", "A label such as Sc1 counts that element's sites, in the structure's order.", "Our list of phases has no other structure of this formula, so none was compared."], "structure": {"cell": {"a": 12.322, "b": 12.694, "c": 3.703}, "sites": [["Sc", "4g", 0.1245, 0.1401, 0], ["Sc", "4h", 0.0984, 0.9176, 0.5], ["B", "2a", 0, 0, 0], ["Br", "4g", 0.2263, 0.8132, 0], ["Br", "4h", 0.0243, 0.2623, 0.5], ["Br", "4h", 0.2363, 0.5624, 0.5]], "relaxed_in": "r²SCAN+rVV10", "before_relaxation": {"source": "a guess, made by putting other elements into another crystal's structure, and relaxing or resizing it with learned potentials", "space_group": "Pbam", "cell": {"a": 12.5, "b": 12.935, "c": 3.734}, "sites": [["Sc", "4g", 0.1222, 0.1387, 0], ["Sc", "4h", 0.0987, 0.9188, 0.5], ["B", "2a", 0, 0, 0], ["Br", "4g", 0.2271, 0.8146, 0], ["Br", "4h", 0.0241, 0.2574, 0.5], ["Br", "4h", 0.2407, 0.5646, 0.5]]}}, "values": {"formation_energy_eV_per_atom": -1.655, "energy_above_hull_meV_per_atom": 5, "cohesive_energy_eV_per_atom": 4.57, "band_gap_eV": 0.0, "states_at_fermi_level_per_eV_per_atom": 0.32, "unenhanced_sommerfeld_coefficient_mJ_per_K2_per_mol_of_atoms": 0.76, "density_g_per_cm3": 3.84, "volume_Å3_per_atom": 26.33, "magnetic_order": "none", "dimensions_of_bonding": 3, "is_polar": false, "nearest_neighbours_Å": {"Sc–B": 2.35, "Sc–Br": 2.71}, "neighbours": {"Sc1": "1 B at 2.35 Å, 5 Br (4 at 2.71 and 1 at 2.86 Å) and 4 Sc at 3.39 Å [ScBBr₅ octahedron, angles 82 to 98°]", "Sc2": "2 B at 2.45 Å (98° apart), 4 Br (2 at 2.74 and 2 at 2.77 Å) and 5 Sc (1 at 3.20 and 4 at 3.39 Å) [ScB₂Br₄ octahedron, angles 84 to 98°]", "B": "6 Sc (2 at 2.35 and 4 at 2.45 Å)", "Br1": "3 Sc (2 at 2.77 and 1 at 2.86 Å)", "Br2": "3 Sc (2 at 2.71 and 1 at 2.74 Å)", "Br3": "3 Sc (2 at 2.71 and 1 at 2.74 Å)"}, "lowest_mixture_of_other_formulas": [{"formula": "Sc10B2Br15", "space_group": "P-1", "share_of_atoms": 0.701, "formation_energy_eV_per_atom": -1.67, "structure_is_by_analogy": true}, {"formula": "Sc7BBr12", "space_group": "R-3", "share_of_atoms": 0.26, "formation_energy_eV_per_atom": -1.742, "structure_is_by_analogy": true}, {"formula": "ScB2", "space_group": "P6/mmm", "share_of_atoms": 0.039, "formation_energy_eV_per_atom": -0.922, "structure_is_from": "the Materials Project"}], "energy_above_that_mixture_meV_per_atom": 5}, "notes_on_the_results": {"notes": ["Through its 5 Br, Sc1 shares edges with 2 Sc, and corners with 6 Sc (Sc–Br–Sc 77 to 137°). Through its 4 Br, Sc2 shares corners with 8 Sc (Sc–Br–Sc 77 to 137°). That count leaves out B.", "The formation energy is relative to hcp Sc (ferromagnetic in r²SCAN+rVV10, unlike the real metal; the moments lower that metal by about 40 meV per Sc atom), α-rhombohedral B and solid Br₂.", "The relaxed crystal is itself among the listed phases, one built by analogy with a form of Sc₄BCl₆.", "No lower state came from starting with parallel or opposed spins.", "Its Fermi level lies about 0.3 eV above a gap of about 0.4 eV, with 2 electrons between them for every 22 atoms."], "on_the_method": {"known_error": "On compounds with a large volume per atom in our tests, it missed measured formation enthalpies by 0.06 eV per atom and volumes by 1.7% on average. Its competing phases and elements may have used any of our builds. Put on one zero, their energies agreed within 0.13 meV per atom in nine of ten, but about one magnetic run in fifty ended in another state."}}, "run_times": {"relaxation_and_ground_state": ["The learned potential PET-MAD, first guess at the structure, which DFT may not use (22 atoms): 12 s on 4 vCPUs (Intel Xeon).", "r²SCAN+rVV10 single point, 11 runs: from 8 s (22 atoms, 32 k-points, spin-polarised, light settings) to 13 s (44 atoms, 16 k-points, spin-polarised, light settings) on 16 vCPUs (AMD EPYC), summing to 2.0 min.", "r²SCAN+rVV10 single point (22 atoms, 32 k-points, light settings): 15 s on 4 vCPUs (AMD EPYC).", "r²SCAN+rVV10 relaxation (22 atoms, 90 k-points, 5 steps): 15 s on 16 vCPUs (AMD EPYC).", "r²SCAN+rVV10 single point with band energies (22 atoms, 108 k-points, bands at 87 k-points): 26 s on 16 vCPUs (AMD EPYC).", "Together these used 44 vCPU-minutes."]}}